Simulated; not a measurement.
{"formula": "Cd(N2H5)2(SO4)2", "space_group": "P-1", "property": "Bader charges", "method": {"name": "r²SCAN+rVV10, with Bader's analysis of the density", "program": "our DFT code", "known_error": "In our tests on over 100 crystals, our DFT code's and VASP's mean charges of an element differed by 0.01 e in the median, and by about 0.3 e at most, in perchlorates, where our DFT code's match a calculation with all the electrons."}, "notes": ["Sites are numbered by element in the order of the structure's list, and are given only where an element's atoms differ by 0.05 e or more.", "A Bader charge is not an oxidation state: in a salt it's usually smaller, and in an alloy it also counts how the atoms share the space.", "Our own script averages the atoms' charges, and gives any maximum of the density on a bond between two like atoms of a non-metal or metalloid to those atoms.", "The remaining notes are on the crystal's structure and ground state.", "The gap in r²SCAN+rVV10 is typically 20 to 30% too narrow, by our tests."], "caution": "The crystal's structure or ground state is in some doubt; see the notes after the results.", "values": {"mean_charges_e": {"Cd": 1.39, "N": -0.8, "H": 0.5, "S": 4.06, "O": -1.42}, "charges_of_unlike_sites_e": {"H1": 0.49, "H2": 0.45, "H3": 0.51, "H4": 0.53, "H5": 0.53}, "mean_basin_volumes_Å3": {"Cd": 14.5, "N": 11.6, "H": 2.5, "S": 3.6, "O": 15.9}}, "structure": {"cell": {"a": 5.494, "b": 5.816, "c": 7.297, "alpha": 92.7, "beta": 103.32, "gamma": 99.73}, "sites": [["Cd", "1a", 0, 0, 0], ["N", "2i", 0.0792, 0.8178, 0.275], ["N", "2i", 0.2775, 0.6817, 0.2857], ["H", "2i", 0.08, 0.2954, 0.7113], ["H", "2i", 0.1368, 0.9282, 0.3962], ["H", "2i", 0.2332, 0.5628, 0.1694], ["H", "2i", 0.3029, 0.5975, 0.4096], ["H", "2i", 0.4439, 0.7973, 0.286], ["S", "2i", 0.3535, 0.731, 0.7774], ["O", "2i", 0.1523, 0.6935, 0.8852], ["O", "2i", 0.3091, 0.5236, 0.6391], ["O", "2i", 0.3346, 0.944, 0.6754], ["O", "2i", 0.3935, 0.2482, 0.0908]], "relaxed_in": "r²SCAN+rVV10", "starting_structure": "a measured one from the Crystallography Open Database"}, "ground_state": {"method": "r²SCAN+rVV10", "program": "our DFT code", "energy_above_hull_meV_per_atom": 98, "magnetic_order": "none"}, "notes_on_the_results": {"notes": ["The remaining notes are on the crystal's structure and ground state.", "Learned potentials relaxed some other structures of this formula and put them higher, and DFT didn't calculate them, so one may still be lower."]}, "run_times": {"this_property": ["Our DFT code, r²SCAN+rVV10 single point with Bader charges (25 atoms, 196 k-points): 17 s on 16 vCPUs (AMD EPYC)."]}}